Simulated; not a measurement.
{"formula": "Cs4NpO5", "space_group": "I4", "property": "altermagnetism and spin splitting", "method": {"name": "r²SCAN+U (U = 1 eV on Np)", "program": "dft", "known_error": "Its classing of a given order agreed with a second analysis for all 137 antiferromagnets in our tests, so it is as sure as the calculated order and structure."}, "notes": ["These values belong to the calculated collinear order, which may well not be the real one, and another order would have others.", "The values leave out spin–orbit coupling.", "The remaining notes are on the crystal's structure and ground state.", "The moments on neptunium are the spins alone, without the orbital moment, which opposes the spin and is usually as large or larger. The real moments on neptunium, and their order, may be quite different, or they may vanish.", "With spin–orbit coupling a gap in r²SCAN+U is usually too narrow, so it needn't be nearer the real one than the gap without.", "r²SCAN+U can choose the wrong magnetic order, or give one to a crystal that really has none."], "caution": "The crystal's structure or ground state is in some doubt; see the notes after the results.", "values": {"is_altermagnet": false, "largest_spin_moment_within_a_sphere_μB": 1.01}, "structure": {"cell": {"a": 9.089, "c": 5.835}, "sites": [["Cs", "8c", 0.0981, 0.2994, 0], ["Np", "2a", 0, 0, 0.4773], ["O", "2a", 0, 0, 0.1195], ["O", "8c", 0.0729, 0.2072, 0.4965]], "relaxed_in": "r²SCAN+U (U = 1 eV on Np)", "starting_structure": "a calculated one from the Alexandria database"}, "ground_state": {"method": "r²SCAN+U", "program": "dft", "energy_above_hull_meV_per_atom": 54, "magnetic_order": "antiferromagnetic", "kind_of_order_is_decided_in_this_method": false}, "notes_on_the_results": {"notes": ["In the calculated order, spins are opposed in all of the Np–Np pairs at 5.84 Å and in half at 7.06 Å. The real crystal's pattern can be another.", "It isn't an altermagnet, since a translation takes one spin's atoms to the other's, which makes the two spins' bands the same at every k-point. None of the orders that were searched is one.", "The remaining notes are on the crystal's structure and ground state.", "The crystal lies 54 meV per atom above another structure of this formula, one built by analogy with a form of Tl₄NpO₅, in space group I4/m.", "The magnetic order is undecided, since the lowest states are too close to rank with confidence.", "The gap depends on the order: in r²SCAN+U and on the same k-points, another state, with a net moment of 1.0 μB per formula unit, has a gap that is 0.17 eV narrower."]}}